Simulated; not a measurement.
{"formula": "LiTlSrO3", "space_group": "P2_1/m", "property": "spin–orbit splittings at the band edges", "method": {"name": "r²SCAN with spin–orbit coupling", "program": "dft", "known_error": "In our tests on 11 semiconductors with no atom heavier than tellurium, r²SCAN's split-off energies were typically 5% under the measured ones (in Carrier and Wei, arXiv:cond-mat/0403409), while its gaps are usually too narrow, and its spin splittings have had only one test against measurement (Sakano et al., arXiv:1205.3005)."}, "notes": ["The bands, and so the gap, were made self-consistent with spin–orbit coupling, with no atom moved.", "The crystal has an inversion, which with time reversal keeps every level twofold, so no band's spins are split.", "Coordinates of k are in the reciprocal axes of the conventional cell.", "The remaining notes are on the crystal's structure and ground state.", "The gap in r²SCAN is typically 20 to 30% too narrow, by our tests."], "structure": {"cell": {"a": 7.041, "b": 3.422, "c": 7.119, "beta": 103.68}, "sites": [["Li", "2e", 0.0888, 0.25, 0.0923], ["Tl", "2e", 0.6673, 0.25, 0.6725], ["Sr", "2e", 0.1854, 0.25, 0.727], ["O", "2e", 0.1096, 0.25, 0.3605], ["O", "2e", 0.5655, 0.25, 0.3445], ["O", "2e", 0.8162, 0.25, 0.9829]], "relaxed_in": "r²SCAN", "starting_structure": "a calculated one from the Alexandria database"}, "values": {"r²SCAN_gap_without_the_coupling_eV": 1.69, "r²SCAN_gap_with_the_coupling_eV": 1.68, "valence_top_at": "zone-boundary point k = (0.5, 0, −0.5)", "conduction_bottom_at": "Γ", "valence_spin_splitting_meV": 0, "valence_spin_splitting_coefficient_α_eV_Å": 0, "conduction_spin_splitting_meV": 0, "conduction_spin_splitting_coefficient_α_eV_Å": 0}, "ground_state": {"method": "r²SCAN", "program": "dft", "energy_above_hull_meV_per_atom": 27, "magnetic_order": "none"}, "notes_on_the_results": {"notes": ["Without the coupling, neither edge is a threefold level that lies clear of the other bands, so no split-off energy is given."]}, "run_times": {"this_property": ["r²SCAN+SOC single point with band energies (12 atoms, 60 k-points, with a search for the band edges over many further k-points): 10 s on 16 vCPUs (Intel Xeon)."]}}